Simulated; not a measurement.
{"formula": "Au4In2AlSn3", "space_group": "P3m1", "property": "relaxed structure and formation energy", "method": {"name": "r²SCAN", "program": "our DFT code", "known_error": "On alloys and other crystals with few anions or none in our tests, it missed measured formation enthalpies by 0.05 eV per atom and volumes by 1.5% on average. Its competing phases and elements may have used any of our builds. Put on one zero, their energies agreed within 0.13 meV per atom in nine of ten, but about one magnetic run in fifty ended in another state."}, "notes": ["A learned potential took the relaxation's first steps, and DFT finished it. No distortion of lower symmetry was looked for, except any that an order of spins or orbitals brings, so the crystal may be unstable against one.", "The values with spin–orbit coupling rest on a further run, with no atom moved. All the others leave it out. In our tests on six compounds, our DFT code and VASP differed by 0.01 eV per atom on average in the coupling's effect on the formation energy.", "The hull is built from a list of measured and predicted phases of these elements, in the same method. Most of those were relaxed by a learned potential and then loosely by DFT, which in a few left the potential's cell as it was.", "In our tests the cohesive energies of 22 transition metals missed by 0.4 eV per atom on average, and a compound carries its elements' errors in proportion.", "The states at the Fermi level are averaged over about 0.1 eV.", "A label such as Au1 counts that element's sites, in the structure's order.", "Our list of phases has no other structure of this formula, so none was compared.", "r²SCAN puts grey tin, the reference for Sn, about 0.1 eV per atom too far below white tin, the metal (against the real difference in Mehl et al., arXiv:2010.07168). So a metal's formation energy can be about 0.1 eV too high for each Sn atom, as our fit to measured intermetallics also finds, with a wide scatter. That changes its energy above the hull only where elemental Sn is a competing phase."], "values": {"formation_energy_eV_per_atom": -0.197, "energy_above_hull_meV_per_atom": 39, "cohesive_energy_eV_per_atom": 3.38, "band_gap_eV": 0.0, "states_at_fermi_level_per_eV_per_atom": 0.32, "unenhanced_sommerfeld_coefficient_mJ_per_K2_per_mol_of_atoms": 0.75, "density_g_per_cm3": 10.19, "volume_Å3_per_atom": 22.82, "magnetic_order": "none", "formation_energy_with_spin_orbit_eV_per_atom": -0.213, "band_gap_with_spin_orbit_eV": 0.0, "states_at_fermi_level_with_spin_orbit_per_eV_per_atom": 0.31, "dimensions_of_bonding": 3, "is_polar": true, "nearest_neighbours_Å": {"Au–In": 2.68, "Au–Al": 2.69, "Au–Sn": 2.78}, "neighbours": {"Au1": "6 Sn (3 at 2.78 and 3 at 2.97 Å), 1 Au at 2.89 Å and 1 In at 2.92 Å", "Au2": "1 Al at 2.69 Å, 3 In at 2.73 Å, 1 Au at 2.89 Å and 3 Sn at 2.94 Å", "Au3": "1 In at 2.68 Å, 3 Al at 2.72 Å, 1 Au at 2.84 Å and 3 Sn at 2.89 Å", "Au4": "3 In at 2.76 Å, 1 Au at 2.84 Å and 4 Sn (1 at 2.86 and 3 at 3.01 Å)", "In1": "4 Au (3 at 2.76 and 1 at 2.92 Å) and 6 Sn (3 at 3.20 and 3 at 3.61 Å)", "In2": "4 Au (1 at 2.68 and 3 at 2.73 Å), 3 Al at 3.15 Å and 3 Sn at 3.45 Å", "Al": "4 Au (1 at 2.69 and 3 at 2.72 Å), 3 In at 3.15 Å and 3 Sn at 3.38 Å", "Sn1": "4 Au (3 at 2.78 and 1 at 2.86 Å), 3 In at 3.20 Å and 3 Sn at 3.60 Å", "Sn2": "6 Au (3 at 2.94 and 3 at 2.97 Å), 3 In at 3.45 Å and 3 Sn at 3.60 Å", "Sn3": "6 Au (3 at 2.89 and 3 at 3.01 Å), 3 Al at 3.38 Å and 3 In at 3.61 Å"}, "lowest_mixture_of_other_formulas": [{"formula": "Au2Sn3", "space_group": "Pnma", "share_of_atoms": 0.4, "formation_energy_eV_per_atom": -0.115, "structure_is_from": "our own calculations"}, {"formula": "Au2InSn", "space_group": "P2_1/m", "share_of_atoms": 0.24, "formation_energy_eV_per_atom": -0.214, "structure_is_from": "Alexandria"}, {"formula": "AuIn2", "space_group": "Fm-3m", "share_of_atoms": 0.21, "formation_energy_eV_per_atom": -0.312, "structure_is_from": "the Materials Project"}, {"formula": "AuAl2", "space_group": "Fm-3m", "share_of_atoms": 0.15, "formation_energy_eV_per_atom": -0.483, "structure_is_from": "the Materials Project"}], "energy_above_that_mixture_meV_per_atom": 39}, "structure": {"cell": {"a": 4.467, "c": 13.203}, "sites": [["Au", "1a", 0, 0, 0], ["Au", "1a", 0, 0, 0.2193], ["Au", "1b", "1/3", "2/3", 0.4894], ["Au", "1b", "1/3", "2/3", 0.7047], ["In", "1a", 0, 0, 0.7787], ["In", "1b", "1/3", "2/3", 0.2863], ["Al", "1a", 0, 0, 0.4228], ["Sn", "1b", "1/3", "2/3", 0.9216], ["Sn", "1c", "2/3", "1/3", 0.1123], ["Sn", "1c", "2/3", "1/3", 0.5878]], "relaxed_in": "r²SCAN", "before_relaxation": {"source": "a calculated one, made by putting other elements into a structure from the Materials Project or the Crystallography Open Database and relaxing it with the learned potential PET-OMat", "space_group": "P3m1", "cell": {"a": 4.544, "c": 13.259}, "sites": [["Au", "1a", 0, 0, 0], ["Au", "1a", 0, 0, 0.2181], ["Au", "1b", "1/3", "2/3", 0.4879], ["Au", "1b", "1/3", "2/3", 0.7025], ["In", "1a", 0, 0, 0.7775], ["In", "1b", "1/3", "2/3", 0.2838], ["Al", "1a", 0, 0, 0.4193], ["Sn", "1b", "1/3", "2/3", 0.9199], ["Sn", "1c", "2/3", "1/3", 0.1066], ["Sn", "1c", "2/3", "1/3", 0.5855]]}}, "notes_on_the_results": {"notes": ["The formation energy is relative to fcc Au, tetragonal In, fcc Al and grey Sn.", "No lower state came from starting with parallel spins."]}, "run_times": {"relaxation_and_ground_state": ["Our DFT code, r²SCAN single point, 5 runs (10 atoms): from 16 s (192 k-points, light settings) to 34 s (484 k-points) on 4 vCPUs (AMD EPYC), summing to 1.9 min.", "Our DFT code, r²SCAN relaxation (10 atoms, 225 k-points, 4 steps): 12 s on 16 vCPUs (AMD EPYC).", "Our DFT code, r²SCAN single point with band energies (10 atoms, 225 k-points, bands at 111 k-points): 14 s on 16 vCPUs (AMD EPYC).", "Our DFT code, r²SCAN single point with density of states (10 atoms, 144 k-points, 1,152-point k-mesh for the density of states): 13 s on 16 vCPUs (AMD EPYC).", "Our DFT code, r²SCAN+SOC single point with density of states (10 atoms, 144 k-points, 1,152-point k-mesh for the density of states): 41 s on 16 vCPUs (AMD EPYC).", "Together these used 29 vCPU-minutes."]}}